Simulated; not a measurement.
{"material": "amorphous Si₆₄La₂₂Mg₈K₆ oxide", "nominal_atomic_percent": {"K": 2.21, "La": 8.09, "Mg": 2.94, "O": 63.24, "Si": 23.53}, "how_its_cells_were_made": "The learned potential PET-MAD-S 1.6 cooled 6 melts of about 98 atoms (starting temperature 3600 to 4400 K) at 79 to 97 K/ps, with its pressure corrected to DFT's, to 45% of their starting temperature, and then to 300 K in a few ps. VASP, in r²SCAN+rVV10 without spin, then relaxed each glass's atoms and volume at 0 K. Springs kept the hot anions from pairing. So fast a quench leaves more disorder than a real glass has, and the composition may really crystallise or unmix.", "cell": "Number 1 of 6. One cell's values scatter about the glass's.", "atoms_in_the_cell": {"K": 2, "La": 8, "Mg": 3, "O": 62, "Si": 23}, "structure": {"method": "A learned potential's quench, last relaxed in r²SCAN+rVV10 by our DFT code.", "cubic_cell_side_angstrom": 11.278, "positions_angstrom": {"K": [[10.51, 9.22, 5.34], [1.06, 3.84, 1.92]], "La": [[4.53, 9.79, 2.98], [6.76, 9.61, 6.24], [2.96, 4.37, 5.96], [4.03, 1.08, 7.84], [8.58, 6.58, 7.25], [0.34, 3.59, 8.61], [7.52, 8.07, 0.25], [2.72, 9.79, 10.24]], "Mg": [[8.35, 4.17, 0.33], [10.52, 9.76, 0.2], [5.52, 7.85, 9.02]], "O": [[7.09, 6.51, 9.43], [10.45, 4.11, 4.15], [9.81, 2.16, 5.77], [9.71, 0.63, 0.16], [5.25, 4.83, 6.23], [2.21, 0.03, 3.75], [6.15, 7.29, 7.1], [0.3, 6.1, 0.19], [1.75, 8.28, 6.8], [0.65, 10.91, 10.74], [0.36, 2.48, 10.81], [3.33, 3.82, 3.73], [4.87, 1.55, 3.86], [8.53, 11.12, 6.1], [3.88, 8.6, 8.28], [8.57, 2.57, 10.01], [8.84, 0.09, 8.97], [0.71, 1.99, 4.32], [8.86, 3.74, 2.06], [10.37, 5.9, 2.47], [5.24, 3.2, 1.91], [5.75, 10.04, 0.87], [4.11, 3.37, 10.75], [4.65, 5.4, 9.25], [3.01, 1.86, 2.04], [8.2, 7.88, 5.13], [5.16, 7.45, 11.04], [7.37, 7.64, 2.5], [4.07, 5.41, 1.06], [6.73, 3.94, 8.74], [2.79, 10.56, 1.35], [3.77, 6.91, 6.08], [0.85, 11.2, 6.03], [6.36, 4.62, 11.21], [4.09, 9.47, 5.72], [9.37, 9.13, 10.13], [4.06, 7.76, 2.26], [8.97, 6.04, 0.22], [5.63, 0.64, 6.31], [7.88, 2.09, 7.43], [10.21, 8.21, 1.22], [7.05, 0.6, 10.82], [2.16, 11.0, 8.3], [1.72, 5.67, 7.6], [7.37, 1.88, 4.83], [4.55, 0.01, 10.0], [6.35, 10.73, 4.13], [1.15, 7.51, 9.33], [10.74, 7.05, 7.28], [10.9, 10.07, 8.05], [3.07, 3.32, 8.35], [6.45, 9.5, 9.67], [9.29, 4.32, 8.19], [0.15, 1.44, 8.14], [0.61, 3.69, 6.28], [8.53, 8.9, 7.7], [5.93, 6.83, 4.53], [2.83, 1.68, 5.92], [2.15, 5.05, 10.14], [8.22, 5.54, 4.01], [2.61, 7.4, 0.11], [0.61, 0.89, 1.67]], "Si": [[1.01, 7.1, 7.68], [5.33, 6.39, 5.99], [3.48, 4.29, 9.55], [0.09, 1.03, 0.1], [4.1, 2.67, 2.97], [9.39, 9.84, 8.68], [0.66, 0.0, 7.68], [8.54, 0.92, 10.31], [7.47, 7.01, 3.96], [5.91, 10.68, 10.67], [4.08, 7.04, 0.86], [8.17, 3.23, 8.49], [11.01, 2.99, 5.16], [2.12, 0.5, 2.15], [9.37, 4.77, 3.14], [3.39, 8.42, 6.72], [8.41, 1.42, 6.02], [10.25, 6.63, 1.03], [1.54, 6.51, 10.56], [6.23, 5.19, 9.62], [6.06, 0.93, 4.76], [4.94, 4.13, 0.66], [1.7, 0.92, 5.06]]}}, "density": {"method": "The volume that VASP's r²SCAN+rVV10 gave after the learned potential's quench.", "known_error": "It was 4% from the measured density (root mean square) in 45 oxide glasses and dense films.", "g_per_cm3": 3.36}, "thermal_conductivity": {"method": "Calculated by the harmonic theory of Allen and Feldman, in r²SCAN+rVV10 without spin, by our plane-wave PAW DFT code. That relaxed the cell's atoms again at its volume, to 0.003 eV/Å, and found its force constants by perturbation theory, at 500 eV and Γ. They were interpolated to 4×4×4 wavevectors, with the long-ranged forces of the Born charges. A mode's diffusivity sums its couplings to the others by the heat flux, and we gave that sum's delta function a Gaussian's standard deviation of 1.3 meV, which is four spacings of the lower half of the modes. The modes have Bose–Einstein statistics, and the structure is frozen at every temperature. Anharmonicity, the long free paths of sound waves, any electrons' heat and a film's interfaces are left out.", "known_error": "It usually reads low, and it failed its check on films. For about 55 bulk oxide glasses at room temperature, it gave a median 0.8 of the measured value, and 0.65 to 1.1 for eight in ten. About a quarter of those were measured as diffusivities, which we multiplied by our own heat capacities. For 19 oxide and nitride films the median was 0.8 too, but that range was 0.5 to 1.6, and it predicted the changes between one laboratory's films no better than assuming none. In–Zn and In–Ga–Zn oxides read 0.45 to 0.75, and no oxide of Hf or Zr could be checked. Other temperatures are nearly unchecked, and the cold values can be much lower still, as Si₃N₄'s was at 100 K.", "at_300_k_w_per_m_k": 0.64, "along_x_y_and_z_at_300_k_w_per_m_k": [0.701, 0.568, 0.65], "by_temperature_w_per_m_k": {"100 K": 0.349, "150 K": 0.461, "200 K": 0.54, "250 K": 0.597, "300 K": 0.64, "400 K": 0.701, "500 K": 0.739, "600 K": 0.764}}, "dielectric_response": {"method": "Perturbation theory in r²SCAN+rVV10 by our DFT code, on a shifted 2×2×2 mesh, with the ions' part from the harmonic modes at Γ. One soft mode can dominate that part in a cell.", "known_error": "These weren't themselves checked against measurements. In 356 oxide cells both constants were a median 2% above those of a method in VASP, whose static constant erred by about 25% against measured oxides. That one was 1.6 to 1.8 times too high for five of nine films with much La or Zr, and only 0.4 to 0.6 of the four highest measured constants, those of Nb₂O₅, SrTa₂O₆, LaLuO₃ and a bismuth borate.", "electronic_dielectric_constant": 2.66, "static_dielectric_constant": 9.74, "mean_born_charges_e": {"K": 1.22, "La": 3.86, "Mg": 1.96, "O": -1.82, "Si": 3.21}}, "run_times": ["r²SCAN+rVV10 relaxation, perturbation theory with a field and Allen–Feldman sums in our DFT code (98 atoms): 645 s on 16 vCPUs (AMD EPYC)."]}